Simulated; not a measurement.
{"reaction": "Ti(nPr)Cl3 → TiHCl3 + propene", "what": "β-Hydride elimination from nPr in trichloro(propyl)titanium, in the gas", "ligands": {"nPr": "propyl"}, "about": "Each species is calculated as one uncharged molecule in vacuum, in its lowest form found, whatever its form in a real solid, liquid or vapour. Molecules are chosen to fill series, and some have never been made.", "series": ["β-Hydride elimination from nPr in M(nPr)Cl3, in the gas", "β-Hydride elimination from X in TiCl3X, in the gas", "β-Hydride elimination from nPr in Ti(nPr)Z3, in the gas"], "method": {"program": "The DFT code, in Gaussian basis sets, with all electrons and scalar relativity (X2C).", "structures": "Shapes, conformers and spins were searched with the learned potential OrbMol-v2. The lowest few of each spin were then relaxed in PBE0-D3(BJ), which also gave the harmonic vibrations. That used x2c-TZVPPall on C and H, and the energies' basis on other atoms.", "energies": "Single points on those structures, each with a search for lower electronic states, in x2c-TZVPPall (quadruple zeta from K on) with added diffuse functions, and with no counterpoise correction. Open shells are unrestricted, and so is a singlet where that lowers it. Each species has the spin that is lowest in ωB97M-V, which is the main method. ωB97M(2) is a double hybrid.", "CCSD(T)": "On restricted Hartree–Fock orbitals, in x2c-TZVPPall, plus MP2's change on going to x2c-QZVPPall with added diffuse functions. Hf to Hg instead have cc-pwCVTZ-PP and cc-pwCVQZ-PP, with core potentials. The valence is correlated, with any shells just under it, and the rest is frozen. It isn't extrapolated to a complete basis.", "thermal_terms": "An ideal gas at 1 bar, of rigid rotors with PBE0-D3(BJ)'s unscaled harmonic vibrations. The entropy of modes under about 100 cm⁻¹ is damped by Grimme's formula. Only one conformer counts, so entropies and free energies of floppy molecules are rough. All the methods share these terms, and the spin–orbit shift.", "charges_and_bond_orders": "Intrinsic charges and spin populations come from the DFT code's own form of intrinsic atomic orbitals, and bond orders are Wiberg–Mayer indices in similar orbitals.", "spin_orbit_coupling": "Only degenerate radicals' first-order lowering is counted, from their PBE0 orbitals, or for a free atom from the DFT code's built-in PBE atom."}, "check_against_measurements": "This kind of step is unchecked, as the check had no such case. On 16 measured enthalpies of reductive elimination (of H2, CH4, SiH4 or a halogen, mostly from groups 13 and 14), ωB97M-V is off by a mean of 11 kJ/mol (3.7%), and passes the marks that were set beforehand.", "check_of_the_search": "Of 139 random reactions that were searched again, with 2.5 times the effort and other random starts, 0 of 263 species and 2 of 32 saddles came out over 4 kJ/mol lower. The largest fall in a barrier was 41 kJ/mol (13%). The reaction enthalpies moved by a mean of 0.1 kJ/mol (0.04%). That leaves out 1 whose repeat hadn't ended.", "products_less_reactants": {"enthalpy_at_298_K_kJ_per_mol": {"ωB97M-V": 134.4, "PBE0-D3(BJ)": 151.0, "r²SCAN-D4": 146.4, "ωB97M(2)": 141.3, "CCSD(T)": 140.5}, "agreement": "The 5 values agree on its sign. They span 17 kJ/mol, or 12% of ωB97M-V's.", "its_parts_kJ_per_mol": {"ωB97M-V electronic energy": 150.5, "spin–orbit shift": 0.0, "PBE0-D3(BJ) zero-point energy": -16.5, "heating to 298 K": 0.4}, "PBE0-D3(BJ)_entropy_at_298_K_J_per_mol_K": 163, "ωB97M-V_Gibbs_energy_at_1_bar_kJ_per_mol": {"298 K": 86, "500 K": 50, "700 K": 15}, "D3(BJ)_dispersion's_part_of_PBE0's_value_kJ_per_mol": 14.3}, "barrier": {"path": "One step, in the reactant's spin, in which a hydrogen moves from the ligand's β carbon to the centre, through a four-membered ring. No other mechanism was searched, and one may be faster.", "search": "It's the lowest found in 16 tries with the learned potential OrbMol-v2, refined in PBE0-D3(BJ). It was followed downhill to both sides in PBE0-D3(BJ) too. ", "check_against_measurements": "This reaction counts as unchecked, as the check had too few cases like it. A check on 9 measured activation energies (of β-hydride elimination from alkyls of B, Al and Ga, and of the decay of SiH4, Si2H6 and GeH4) missed its marks, as only 5 gave a saddle in PBE0. With ωB97M-V added for such saddles, 9 of the same cases give one, and ωB97M-V is off by a mean of 10 kJ/mol (6.3%), and most on Si2H6, whose saddle lies under its products. Its changes between like molecules are 83% off, and too few are clear for a verdict.", "notes": ["In enthalpy the saddle lies below the separate products, so parting those takes more than this barrier."], "from_the_separate_reactants_to_the_saddle_without_tunnelling": {"enthalpy_at_298_K_kJ_per_mol": {"ωB97M-V": 123.0, "PBE0-D3(BJ)": 128.0, "r²SCAN-D4": 126.5, "ωB97M(2)": 125.4, "CCSD(T)": 124.6}, "agreement": "The 5 values agree on its sign. They span 5 kJ/mol, or 4% of ωB97M-V's.", "its_parts_kJ_per_mol": {"ωB97M-V electronic energy": 134.0, "spin–orbit shift": 0.0, "PBE0-D3(BJ) zero-point energy": -9.1, "heating to 298 K": -1.9}, "PBE0-D3(BJ)_entropy_at_298_K_J_per_mol_K": -10, "ωB97M-V_Gibbs_energy_at_1_bar_kJ_per_mol": {"298 K": 126, "500 K": 127, "700 K": 128}, "D3(BJ)_dispersion's_part_of_PBE0's_value_kJ_per_mol": -3.4}, "saddle_in_PBE0-D3(BJ)": {"imaginary_wavenumber_cm⁻¹": 108, "breaking": [{"bond": "C–H", "length_Å": 1.962, "order": 0.13}, {"bond": "Ti–C", "length_Å": 2.483, "order": 0.28}], "forming": [{"bond": "Ti–H", "length_Å": 1.665, "order": 0.72}], "moving_hydrogen's_intrinsic_charge_e": -0.17, "centre's_intrinsic_charge_e": 1.16, "atoms_Å": "Ti 0.000 0.000 0.000; C -3.229 1.136 0.121; C -2.549 0.096 -0.705; C -1.726 0.374 -1.746; H -2.714 2.094 0.066; H -4.243 1.270 -0.268; H -3.315 0.837 1.165; H -1.392 -0.508 0.760; H -2.914 -0.920 -0.594; H -1.440 -0.398 -2.447; H -1.477 1.397 -1.997; Cl 0.407 2.170 -0.083; Cl 0.958 -1.375 -1.431; Cl 0.857 -0.593 1.933"}}, "rates": {"method": "Transition-state theory for this one path, with no tunnelling or recrossing. It's capped where the step or its reverse would outrun the collisions of hard spheres 5 Å across. It's the forward rate alone, in the high-pressure limit, so a small molecule at a reactor's pressure can be far slower, and a surface far faster. The rates aren't checked against measurements, and an error of 10 kJ/mol changes one 8-fold at 300 °C. The methods share their entropies, whose error can be tenfold too, and isn't in the spread.", "200 °C": {"log10_of_the_rate_per_s": {"ωB97M-V": -1.0, "PBE0-D3(BJ)": -1.6, "r²SCAN-D4": -1.4, "ωB97M(2)": -1.3, "CCSD(T)": -1.2}, "spread_across_methods_in_powers_of_ten": 0.6, "in_ωB97M-V": {"set_by": "the saddle", "ΔH_kJ_per_mol": 122, "log10_of_the_prefactor_of_exp(−ΔH/RT)_per_s": 12.5}}, "300 °C": {"log10_of_the_rate_per_s": {"ωB97M-V": 1.5, "PBE0-D3(BJ)": 1.0, "r²SCAN-D4": 1.2, "ωB97M(2)": 1.3, "CCSD(T)": 1.3}, "spread_across_methods_in_powers_of_ten": 0.5, "in_ωB97M-V": {"set_by": "the saddle", "ΔH_kJ_per_mol": 122, "log10_of_the_prefactor_of_exp(−ΔH/RT)_per_s": 12.6}}, "400 °C": {"log10_of_the_rate_per_s": {"ωB97M-V": 3.3, "PBE0-D3(BJ)": 2.9, "r²SCAN-D4": 3.0, "ωB97M(2)": 3.1, "CCSD(T)": 3.1}, "spread_across_methods_in_powers_of_ten": 0.4, "in_ωB97M-V": {"set_by": "the saddle", "ΔH_kJ_per_mol": 122, "log10_of_the_prefactor_of_exp(−ΔH/RT)_per_s": 12.7}}}, "species": [{"species": "Ti(nPr)Cl3", "name": "trichloro(propyl)titanium", "formula": "C3H7Cl3Ti", "spin": "singlet", "starts_relaxed": {"by the learned potential": 24, "by DFT, until clearly higher": 3}, "in_PBE0-D3(BJ)": {"bonds_to_the_centre": [{"ligand": "nPr", "count": 1, "distances_Å": {"Ti–C": 2.019}, "bond_order": 0.94, "relaxed_force_constant_N_per_m": 208, "ligand's_intrinsic_charge_e": -0.18}, {"ligand": "Cl", "count": 3, "distances_Å": {"Ti–Cl": 2.183}, "bond_order": 1.01, "relaxed_force_constant_N_per_m": 245, "ligand's_intrinsic_charge_e": -0.35}], "angles_degrees": {"C–Ti–Cl": [104, 105], "Cl–Ti–Cl": [114]}, "centre's_charge_e": {"intrinsic": 1.24, "Bader": 2.0}, "dipole_moment_D": 2.18, "highest_filled_level_eV": -8.23, "orbital_gap_eV": 5.29, "zero_point_energy_kJ_per_mol": 253.5, "entropy_at_298_K_J_per_mol_K": 437, "strongest_harmonic_infrared_bands_[cm⁻¹,km/mol]": [[468, 58], [503, 144], [544, 89], [569, 44], [3124, 56]], "atoms_Å": "Ti 0.000 0.000 0.000; C -4.381 -0.002 -0.096; C -2.964 0.021 0.461; C -1.916 -0.051 -0.637; H -4.553 0.844 -0.764; H -4.563 -0.917 -0.663; H -5.118 0.048 0.709; H -2.820 0.932 1.049; H -2.830 -0.815 1.152; H -1.980 -0.980 -1.219; H -1.984 0.792 -1.338; Cl 0.177 1.918 1.028; Cl 1.196 -0.139 -1.821; Cl 0.180 -1.739 1.307"}}, {"species": "TiHCl3", "name": "trichlorohydridotitanium", "formula": "HCl3Ti", "spin": "singlet", "starts_relaxed": {"by the learned potential": 16, "by DFT, until clearly higher": 3}, "in_PBE0-D3(BJ)": {"bonds_to_the_centre": [{"ligand": "H", "count": 1, "distances_Å": {"Ti–H": 1.659}, "bond_order": 0.88, "relaxed_force_constant_N_per_m": 193, "ligand's_intrinsic_charge_e": -0.21}, {"ligand": "Cl", "count": 3, "distances_Å": {"Ti–Cl": 2.163}, "bond_order": 1.07, "relaxed_force_constant_N_per_m": 265, "ligand's_intrinsic_charge_e": -0.32}], "angles_degrees": {"Cl–Ti–Cl": [115, 116], "Cl–Ti–H": [103]}, "centre's_charge_e": {"intrinsic": 1.16, "Bader": 1.99}, "dipole_moment_D": 0.17, "highest_filled_level_eV": -9.65, "orbital_gap_eV": 6.21, "zero_point_energy_kJ_per_mol": 27.7, "entropy_at_298_K_J_per_mol_K": 336, "strongest_harmonic_infrared_bands_[cm⁻¹,km/mol]": [[114, 4], [404, 9], [452, 59], [573, 292], [1842, 123]], "atoms_Å": "Ti 0.000 0.000 0.000; H 0.394 -1.609 0.091; Cl 0.156 0.405 -2.119; Cl 1.512 0.925 1.239; Cl -2.007 0.037 0.805"}}, {"species": "propene", "name": "propene", "formula": "C3H6", "smiles": "C=CC", "spin": "singlet"}], "run_times": ["search over shapes, conformers and spins, with the learned potential OrbMol-v2, 3 runs (5 to 14 atoms): 18 to 59 s each on 4 vCPUs (AMD EPYC).", "PBE0-D3(BJ) relaxations and vibrations, in the DFT code (14 atoms): 239 s on 8 vCPUs (AMD EPYC).", "single points in four functionals, with PBE0's charges and bond orders, in the DFT code, 2 runs (14 atoms): 174 to 255 s each on 8 vCPUs (AMD EPYC).", "PBE0-D3(BJ) relaxations and vibrations, in the DFT code, 2 runs (5 to 9 atoms): 12 to 128 s each on 4 vCPUs (AMD EPYC).", "single points in four functionals, with PBE0's charges and bond orders, in the DFT code, 2 runs (5 to 9 atoms): 27 to 40 s each on 4 vCPUs (AMD EPYC).", "CCSD(T) in a triple-zeta basis, and MP2 in a quadruple-zeta one, in the DFT code, 2 runs (14 atoms): 230 to 256 s each on 16 vCPUs (AMD EPYC).", "CCSD(T) in a triple-zeta basis, and MP2 in a quadruple-zeta one, in the DFT code, 2 runs (5 to 9 atoms): 7 to 16 s each on 8 vCPUs (AMD EPYC).", "search for the saddle point, with the learned potential OrbMol-v2 (14 atoms): 293 s on 4 vCPUs (AMD EPYC).", "PBE0-D3(BJ) saddle search and vibrations, in the DFT code (14 atoms): 507 s on 8 vCPUs (AMD EPYC)."]}